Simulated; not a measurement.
{"formula": "Li2BaSnS4", "space_group": "I-42m", "property": "spin–orbit splittings at the band edges", "method": {"name": "r²SCAN with spin–orbit coupling", "program": "dft", "known_error": "In our tests on 11 semiconductors with no atom heavier than tellurium, r²SCAN's split-off energies were typically 5% under the measured ones (in Carrier and Wei, arXiv:cond-mat/0403409), while its gaps are usually too narrow, and its spin splittings have had only one test against measurement (Sakano et al., arXiv:1205.3005)."}, "notes": ["The bands, and so the gap, were made self-consistent with spin–orbit coupling, with no atom moved.", "Coordinates of k are in the reciprocal axes of the conventional cell.", "The remaining notes are on the crystal's structure and ground state.", "The gap in r²SCAN is typically 20 to 30% too narrow, by our tests."], "structure": {"cell": {"a": 6.8, "c": 8.296}, "sites": [["Li", "4d", 0, 0.5, 0.25], ["Ba", "2a", 0, 0, 0], ["Sn", "2b", 0, 0, 0.5], ["S", "8i", 0.2023, 0.2023, 0.3309]], "relaxed_in": "r²SCAN", "starting_structure": "a calculated one, made by putting other elements into a structure from the Materials Project or the Crystallography Open Database and relaxing it with the learned potential PET-OMat"}, "values": {"r²SCAN_gap_without_the_coupling_eV": 2.93, "r²SCAN_gap_with_the_coupling_eV": 2.93, "valence_top_at": "zone-boundary point k = (0, 0, 1)", "conduction_bottom_at": "zone-boundary point k = (0, 0, 1)", "valence_spin_splitting_meV": 0, "valence_spin_splitting_coefficient_α_eV_Å": "under 0.05", "conduction_spin_splitting_meV": 0, "conduction_spin_splitting_coefficient_α_eV_Å": "under 0.05"}, "measured": ["Measured: band gap 3.07 eV (tetragonal).", "Measured: band gap 3.07 eV (powder)."], "ground_state": {"method": "r²SCAN", "program": "dft", "energy_above_hull_meV_per_atom": 0, "magnetic_order": "none"}, "notes_on_the_results": {"notes": ["Without the coupling, neither edge is a threefold level that lies clear of the other bands, so no split-off energy is given.", "Spins at the valence edge: the band's two branches lie within 1 meV of each other. Near the zone-boundary point k = (0, 0, 1) they have no splitting that is linear in k, or one with a coefficient under 0.05 eV Å. The fit gives about 0.032, which is too small to be resolved here.", "Spins at the conduction edge: the band's two branches lie within 1 meV of each other. Near the zone-boundary point k = (0, 0, 1) they have no splitting that is linear in k, or one with a coefficient under 0.05 eV Å."]}, "run_times": {"this_property": ["r²SCAN+SOC single point with band energies (8 atoms, 75 k-points, with a search for the band edges over many further k-points): 17 s on 16 vCPUs (Intel Xeon)."]}}